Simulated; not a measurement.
{"property": "binding energies and charge levels of a defect pair", "host": "diamond", "formula": "C", "space_group": "Fd-3m", "defect": "N on a site of C next to an interstitial H", "symbol": "N_C–H_i", "method": "The defects' values and the gaps are calculated by DFT, and not measured. The main ones are the hybrid HSE06's, with r²SCAN's beside them where those were obtained. The program is the DFT code, a plane-wave PAW code, at 420 eV, with one mean-value k-point in each supercell. In every functional the cell is held at r²SCAN's lattice, and the host's sites and the distances between them are r²SCAN's. At each charge r²SCAN relaxed many starts in the small cell (sites, bonds made or broken, spins and random moves), and the best of those in the main cell. HSE06 then relaxed the best few at the charges that might be stable, with further starts where a carrier might settle on one atom. In the main cell the lowest states' energies add r²SCAN's change from that k-point to a 2×2×2 mesh. Charged cells have Kumagai and Oba's correction (Phys. Rev. B 89, 195205), by our own code, with the static permittivity. Band edges are the perfect crystal's in the same functional, a hybrid's from a coarse mesh plus r²SCAN's change to a fine one, and they aren't shifted to the measured gap. As a check of the size, r²SCAN's lowest structures were relaxed again in the large cell. There is no spin–orbit coupling, dispersion term or vibrational energy. Each run's spin is collinear and fixed. Open shells with no net spin were tried only on dangling bonds in a covalent crystal, or where some moments had turned over by themselves. Holes on separate anions were mostly tried only with parallel spins, so their net spin is undecided.", "known_error": "Against 60 measured levels of pairs, most of them in Si and none a deep one in an oxide, this method's HSE06 missed by 0.09 eV on average and by at most 0.42, so close levels or spins may be in the wrong order, and 14 of the 60 came out metastable or at or beyond a band's edge. Against 18 measured binding energies HSE06 missed by 0.21 eV on average and by at most 0.74, nearly always binding too strongly. Other functionals' values weren't checked against measurements. Levels in wide-gap oxides and nitrides are probably less sure, since they move with the share of exact exchange. The large cell moved about 95% of r²SCAN's levels and bindings by 0.09 eV or less, though it tends to move a layered host's further. Searching 61 defects again, with three times the random moves, found a lower state in HSE06 for 5 of them, by 0.2 to 0.5 eV, and at 7 of 183 stable charges.", "definitions": "The two parts are nearest neighbours of their kinds of site, and an interstitial lies beside its partner or on an atom beside it. A binding energy is the separate parts' energy less the pair's, so it's positive where they attract. At a fixed charge the parts share it in the cheapest way that their counted states allow, which may leave a hole (h⁺) or an electron (e⁻) to the crystal. At a given Fermi level each has its own stable charge, and electrons come and go at that level. A neutral defect is the lowest of its neutral state and its charged ones with their carriers given to the crystal, at the band's edge or self-trapped. Each charge has the lowest sites, shape and spin that were found for it, so a level may join states on unlike sites. Levels are thermodynamic. Stable charges, structures and unlabelled values are HSE06's. A level at or just beyond an edge is of a localised state, and may lie inside the real gap, above all where HSE06's is too narrow. Another functional's values are for the same charges, from its own valence band, and may lie outside its own gap. They're left out where no such state was obtained in it, or its lowest isn't counted. A state isn't counted if a carrier has over 30% of its weight spread on the far half of the atoms, so shallow, hydrogen-like levels are missing, and such a donor or acceptor shows as charged across the gap. Nor is one in which the host breaks down at an extreme charge, by joining its anions with more holes than the parts bring or by further atoms leaving their sites, though most that have a milder charge's shape do count, as do most pairs with v_O at +2. Such states weren't searched in full. A state's energy is its cell's less the perfect cell's, with its electrons exchanged at the valence band's top and no reservoir for its atoms. Its nearest atoms are in Å from its middle. An atom's moment is the spin in its share of the cell, which can be a neighbour's dangling bond's. A small v is a vacancy.", "notes_with_values_in_HSE06_unless_they_name_another_method": [], "band_gap_eV": {"HSE06": 5.3, "r2SCAN": 4.36}, "binding_energies": {"at_fixed_charge": [{"reaction": "N_C(+1) + H_i(0) → N_C–H_i(+1)", "binding_eV": {"HSE06": 1.32, "r2SCAN": 1.28, "r2SCAN_in_the_large_cell": 1.28}}, {"reaction": "N_C(0) + H_i(0) → N_C–H_i(0)", "binding_eV": {"HSE06": 3.94, "r2SCAN": 3.66, "r2SCAN_in_the_large_cell": 3.66}}], "by_fermi_level_in_HSE06": [{"fermi_level": "the valence band's top", "reaction": "N_C(+1) + H_i(+1) + e⁻ → N_C–H_i(+1)", "binding_eV": {"HSE06": -0.22}}, {"fermi_level": "mid-gap", "reaction": "N_C(+1) + H_i(0) + e⁻ → N_C–H_i(0)", "binding_eV": {"HSE06": 3.16}}, {"fermi_level": "the conduction band's bottom", "reaction": "N_C(-1) + H_i(-1) → N_C–H_i(0) + 2 e⁻", "binding_eV": {"HSE06": 1.85}}], "between_neutral_defects_in_HSE06": {"binding_eV": {"HSE06": 3.94}, "with_their_carriers_in_the_crystal": []}}, "stable_charges_in_HSE06": [1, 0], "charge_transition_levels": [{"transition": "(+1/0)", "above_valence_band_eV": {"HSE06": 0.81, "r2SCAN": 0.42, "r2SCAN_in_the_large_cell": 0.41}, "below_conduction_band_in_HSE06_eV": 4.49}], "parts_alone": {"N_C": {"stable_charges_in_HSE06": [1, 0, -1], "charge_transition_levels": [{"transition": "(+1/0)", "above_valence_band_eV": {"HSE06": 3.44, "r2SCAN": 2.8, "r2SCAN_in_the_large_cell": 2.79}, "below_conduction_band_in_HSE06_eV": 1.87}, {"transition": "(0/-1)", "above_valence_band_eV": {"HSE06": 4.59, "r2SCAN": 4.04, "r2SCAN_in_the_large_cell": 4.01}, "below_conduction_band_in_HSE06_eV": 0.71}]}, "H_i": {"stable_charges_in_HSE06": [1, 0, -1], "charge_transition_levels": [{"transition": "(+1/0)", "above_valence_band_eV": {"HSE06": 1.54, "r2SCAN": 0.97, "r2SCAN_in_the_large_cell": 0.95}, "below_conduction_band_in_HSE06_eV": 3.77}, {"transition": "(0/-1)", "above_valence_band_eV": {"HSE06": 3.93, "r2SCAN": 3.36, "r2SCAN_in_the_large_cell": 3.34}, "below_conduction_band_in_HSE06_eV": 1.38}]}}, "states": [{"method": "HSE06, with r²SCAN's change to the finer mesh in its energy", "charge": 2, "stable_for_fermi_levels_eV": null, "net_spin_μB": 0, "structure": "One H lies between the sites, with 1 N at 0.99 Å and 1 C at 1.31 Å. One N lies 0.30 Å from a 4-fold site of C, with 1 H at 0.99 Å and 3 C at 1.51 Å. Those two atoms are 0.99 Å apart.", "energy_eV": {"HSE06": -143.709}, "of_which_Kumagai_Oba_correction_eV": 1.212}, {"method": "HSE06, with r²SCAN's change to the finer mesh in its energy", "charge": 1, "stable_for_fermi_levels_eV": [0.0, 0.81], "net_spin_μB": 1, "structure": "One H lies between the sites, with 1 N at 1.07 Å and 1 C at 1.19 Å. One N lies 0.34 Å from a 4-fold site of C, with 1 H at 1.07 Å and 3 C at 1.49 Å. Those two atoms are 1.07 Å apart. Its largest moments, in μB, are 0.40 on C, 0.23 on N and 0.14 on H.", "energy_eV": {"HSE06": -144.526}, "of_which_Kumagai_Oba_correction_eV": 0.329, "nearest_atoms": ["H -0.31 -0.31 -0.31", "N 0.31 0.31 0.31", "C -1.00 -1.00 -1.00", "C 1.06 -0.74 1.06", "C 1.06 1.06 -0.74", "C -0.74 1.06 1.06", "C 0.08 -1.72 -1.72", "C -1.72 0.08 -1.72", "C -1.72 -1.72 0.08"]}, {"method": "HSE06, with r²SCAN's change to the finer mesh in its energy", "charge": 0, "stable_for_fermi_levels_eV": [0.81, 5.3], "net_spin_μB": 0, "structure": "One H lies between the sites, with 1 C at 1.03 Å. One N lies 0.47 Å from a 4-fold site of C, with 1 H at 1.31 Å and 3 C at 1.45 Å. Those two atoms are 1.31 Å apart.", "energy_eV": {"HSE06": -143.712}, "of_which_Kumagai_Oba_correction_eV": 0, "nearest_atoms": ["H -0.38 -0.38 -0.38", "N 0.38 0.38 0.38", "C -0.98 -0.97 -0.97", "C 1.05 -0.71 1.05", "C 1.05 1.05 -0.71", "C -0.71 1.05 1.05", "C -1.73 0.06 -1.73", "C -1.73 -1.73 0.06", "C 0.06 -1.73 -1.73"]}, {"method": "HSE06, with r²SCAN's change to the finer mesh in its energy", "charge": -1, "stable_for_fermi_levels_eV": null, "net_spin_μB": 1, "structure": "One H lies between the sites, with 1 C at 1.10 Å and 1 N at 1.23 Å. One N lies 0.50 Å from a 4-fold site of C, with 1 H at 1.23 Å and 2 C at 1.38 Å. Those two atoms are 1.23 Å apart. Its largest moments, in μB, are 0.48 on C and 0.21 on N.", "energy_eV": {"HSE06": -138.005}, "of_which_Kumagai_Oba_correction_eV": 0.298}, {"method": "HSE06, with r²SCAN's change to the finer mesh in its energy", "charge": -2, "stable_for_fermi_levels_eV": null, "net_spin_μB": 0, "structure": "One H lies between the sites, with 1 C at 1.15 Å and 1 N at 1.18 Å. One N lies 0.55 Å from a 4-fold site of C, with 1 H at 1.18 Å and 2 C at 1.34 Å. Those two atoms are 1.18 Å apart.", "energy_eV": {"HSE06": -132.245}, "of_which_Kumagai_Oba_correction_eV": 1.197}], "search": {"charges_tried": [-2, -1, 0, 1, 2, 3, 4], "r2SCAN_relaxations_in_the_small_cell": 302, "r2SCAN_relaxations_in_the_main_cell": 21, "HSE06_relaxations": 11}, "host_crystal": {"lattice": "relaxed in r²SCAN", "primitive_cell_Å": ["0.0000 1.7800 -1.7800", "-1.7800 -1.7800 0.0000", "0.0000 1.7800 1.7800"], "atoms_Å": ["C -1.3350 0.4450 -1.3350", "C -0.4450 1.3350 1.3350"], "static_permittivity_in_r2SCAN_xx_yy_zz": [5.8, 5.8, 5.8], "supercells": {"small": {"atoms": 96, "nearest_image_Å": 8.7}, "main": {"atoms": 216, "nearest_image_Å": 10.7, "matrix": [[-3, 0, 3], [-3, 0, -3], [-3, -6, -3]], "k_point": [0.23, -0.23, -0.25]}, "large": {"atoms": 512, "nearest_image_Å": 14.2}}}, "run_times": ["search of many r²SCAN relaxations, four at a time, in the small cell, 11 runs (96 to 97 atoms): 271 to 589 s each on 16 vCPUs (AMD EPYC).", "r²SCAN relaxation, in the main cell, 22 runs: 29 to 100 s each on 8 vCPUs (AMD EPYC).", "HSE06 band edges, in the primitive cell (2 atoms): 8 s on 32 vCPUs (AMD EPYC).", "r²SCAN band edges, in the primitive cell, 2 runs (2 atoms): 6 to 27 s each on 32 vCPUs (AMD EPYC).", "HSE06 relaxation, in the main cell, 12 runs: 4 to 10 s each on one H100.", "r²SCAN single point, in the main cell on 2×2×2 k-points, 15 runs: 34 to 98 s each on 16 vCPUs (AMD EPYC).", "r²SCAN single point, in the main cell, 7 runs: 21 to 47 s each on 8 vCPUs (AMD EPYC).", "r²SCAN relaxation, in the large cell: 44 s on 32 vCPUs (AMD EPYC).", "r²SCAN relaxation, in the large cell, 3 runs: 6 to 8 s each on one H100."]}